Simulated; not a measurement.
{"formula": "Ca4Cu3Zn2P5", "space_group": "P6_3/mmc", "property": "band gap", "method": {"name": "HSE06, without phonons or spin–orbit coupling, but for the values that name the coupling", "program": "dft", "known_error": "In our tests on 80 compounds of Cu or Ag, HSE06 missed the measured gap by 0.35 eV on average, and was usually too narrow."}, "values": {"band_gap_eV": 0.59, "gap_type": "indirect", "valence_top_at": "Γ", "conduction_bottom_at": "M", "least_direct_gap_eV": 1.04, "least_direct_gap_at": "Γ", "band_gap_with_spin_orbit_eV": 0.58}, "structure": {"cell": {"a": 4.013, "c": 37.248}, "sites": [["Ca", "4e", 0, 0, 0.0914], ["Ca", "4e", 0, 0, 0.1971], ["Cu", "2c", "1/3", "2/3", 0.25], ["Cu", "4f", "1/3", "2/3", 0.6438], ["Zn", "4f", "1/3", "2/3", 0.0244], ["P", "2d", "1/3", "2/3", 0.75], ["P", "4f", "1/3", "2/3", 0.1442], ["P", "4f", "1/3", "2/3", 0.5432]], "relaxed_in": "r²SCAN", "starting_structure": "a measured one from the Crystallography Open Database"}, "ground_state": {"method": "r²SCAN", "program": "dft", "energy_above_hull_meV_per_atom": 0, "band_gap_eV": 0.1, "magnetic_order": "none"}, "notes_on_the_results": {"notes": ["The gap with spin–orbit coupling is HSE06's, less the 0.01 eV that the coupling takes from the gap in r²SCAN on this structure."]}, "run_times": {"this_property": ["HSE06 single point with band energies (28 atoms, 49 k-points, bands at 5 k-points): 47 s on 32 vCPUs (AMD EPYC).", "r²SCAN+SOC single point with band energies (28 atoms, 49 k-points, with a search for the band edges over many further k-points): 41 s on 16 vCPUs (AMD EPYC).", "Together these used 36 vCPU-minutes.", "Of these, the runs added for a study of the band edges with spin–orbit coupling (methods run: r²SCAN+SOC) used 11 vCPU-minutes.", "A calculation may also rest on runs that weren't added for it."]}}